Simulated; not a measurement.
{"formula": "VNi5Rh6", "space_group": "Immm", "property": "magnetic ground state among collinear orders", "method": {"name": "r²SCAN", "program": "dft", "known_error": "On metals of V to Ni other than oxides and halides in our tests, it told rightly whether a magnet has a net moment or is an antiferromagnet in 82 of 96, made strong magnets' net moments 14% too large on average, and gave moments to 13 of 22 that have no magnetic order. Its competing phases and elements may have used any of our builds. Put on one zero, their energies agreed within 0.13 meV per atom in nine of ten, but about one magnetic run in fifty ended in another state."}, "notes": ["The moments are spins alone, and a site's is that within a sphere whose radius is about 0.4 of its atom's shortest bond.", "A label such as Ni1 counts that element's sites, in the structure's order.", "Moments that are too large can reverse the polarisation's sign, as they do in iron.", "In our tests r²SCAN made most magnetic metals' net moments too large, a few by over half. A weak moment can be several times too large, and even a large one may not be real."], "caution": "Some of these results are doubtful; see the notes after them.", "structure": {"cell": {"a": 3.75, "b": 7.159, "c": 11.192}, "sites": [["V", "2a", 0, 0, 0], ["Ni", "2d", 0.5, 0, 0.5], ["Ni", "4i", 0, 0, 0.3356], ["Ni", "4j", 0.5, 0, 0.1679], ["Rh", "4h", 0, 0.2542, 0.5], ["Rh", "8l", 0, 0.2478, 0.1672]], "relaxed_in": "r²SCAN", "starting_structure": "a calculated one from the Alexandria database"}, "values": {"magnetic_order": "ferrimagnetic", "kind_of_order_is_decided_in_this_method": true, "net_moment_μB_per_formula_unit": 7.06, "magnetisation_T": 0.55, "site_moments_μB": {"V": -0.77, "Ni1": 1.04, "Ni2": 0.89, "Ni3": 0.86, "Rh1": 0.6, "Rh2": 0.66}, "spin_polarisation_at_fermi_level_percent": -44, "list_of_orders": [{"order": "the ground state's order (spins opposed in all of the Rh1–V pairs at 2.57 Å and none of the Ni3–Rh1 pairs at 2.57 Å)", "energy_meV_per_magnetic_atom": 0}, {"order": "spins opposed in all of the Ni3–Rh1 pairs at 2.57 Å (0.1 μB on V, 0.5 to 0.9 μB on Ni and 0.2 μB on only 1/3 of the Rh)", "energy_meV_per_magnetic_atom": 19.5}, {"order": "no moments", "energy_meV_per_magnetic_atom": 27}]}, "ground_state": {"method": "r²SCAN", "program": "dft", "energy_above_hull_meV_per_atom": 51}, "notes_on_the_results": {"notes": ["By their coarse meshes of k-points, the list's energies can be several meV off.", "The polarisation is averaged over about 0.1 eV, and is negative since it favours the minority spin.", "Spins are opposed in all of the Rh1–V pairs at 2.57 Å and in none of the Ni3–Rh1 pairs at 2.57 Å.", "This is the lowest state found from 59 collinear starts. The list's distances and energies, per V or Ni or Rh atom, are from rougher runs with fewer k-points, on the structure relaxed from parallel spins. Some spins of a parallel start turned over by themselves, so there is no relaxed parallel state to compare with."]}}